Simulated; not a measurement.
{"molecule": "VCl4", "what": "The cross section and rate for the ionisation of vanadium tetrachloride by electrons, with its polarisability, in the gas", "formula": "Cl4V", "about": "Each species is calculated as one molecule in vacuum, in its lowest form found. Molecules are chosen to fill series, and some have never been made.", "series": ["The ions of MCl4, in the gas", "The ions of VCl3X, in the gas", "The ions of VX4, in the gas", "The ions of VEt₄₋ₙClₙ, in the gas", "The ions of V(vinyl)₄₋ₙClₙ, in the gas", "The ions of VClₙ, in the gas", "The ions of VCl₄₋ₙIₙ, in the gas", "The ions of VCl₄₋ₙ(NCO)ₙ, in the gas", "The ions of VCl₄₋ₙ(NHMe)ₙ, in the gas", "The ions of VCl₄₋ₙ(NMe2)ₙ, in the gas", "The ions of VCl₄₋ₙ(NEtMe)ₙ, in the gas", "The ions of VCl₄₋ₙ(SH)ₙ, in the gas", "The ions of VCl₄₋ₙ(SMe)ₙ, in the gas"], "method": {"structure": "The lowest form found of the neutral, a doublet, from starts that the learned potential OrbMol-v2 proposed. It was relaxed in ωB97X-D3(BJ), in PySCF.", "cross_section": "The binary-encounter-Bethe (BEB) model of Kim and Rudd (Phys. Rev. A 50, 3954), a formula with no fitted constant, on the binding and kinetic energies of Hartree–Fock orbitals from PySCF 2.15.1. Those are in def2-TZVP. The level with the largest share (50%) of the orbital that ωB97X-D3(BJ)'s ion lacks is moved to ωB97M-V's vertical ionisation energy, as is any that lies above that, and the others keep Hartree–Fock's energies, which are often too deep. The rates depend strongly on those levels, so they're rougher than the peak. It's the total over all the ions that a collision gives, but leaves out excitation followed by autoionisation. Orbitals of like energies are listed together. Atoms beyond Ne have that basis uncontracted, and SBKJC core potentials, after Huo and Kim (Chem. Phys. Lett. 319, 576). Ionisation from those cores is left out.", "on_G₀W₀'s_levels": "The same sum, on ωB97X-D3(BJ)'s orbitals in that basis, with their binding energies from PySCF's G₀W₀ (density-fitted, by analytic continuation), and with no level moved. Each estimates a band of the photoelectron spectrum, without spin–orbit coupling, though beyond about 20 eV a real band often breaks up into satellites. Levels that DFT puts deeper than 40 eV only keep DFT's energies, and are marked so. A level's make-up is Löwdin's, in the free atoms' orbitals. Each spin has levels of its own, which only roughly stand for the ion's multiplets.", "dipole_and_polarisability": "ωB97M-V without its VV10 term, in PySCF, with all electrons in x2c-TZVPPall and diffuse functions. The polarisability is the electronic part alone, from the dipole in small static fields."}, "checks_against_measurements": ["On 1 measured peak cross section of a transition metal's compound, BEB on Hartree–Fock's levels is off by 0.30 Å² (2.0%), but that is too few to judge. BEB on G₀W₀'s levels is off by 9.7%.", "The rates, and the cross sections away from the peak, aren't checked.", "On 23 measured first photoelectron bands of transition metals' compounds (mostly closed shells), G₀W₀ is off by a mean of 0.25 eV (2.6%) and at most 0.7 eV, which passes the limit of 5% that was set beforehand. Their deeper levels aren't checked.", "On 16 measured polarisabilities (of hydrides, halides, three metallocenes and OsO4), ωB97M-V is off by a mean of 0.31 Å³ (3.6%), which passes the limit of 6% that was set beforehand, as do its trends. It had no case like this one, so this counts as unchecked."], "doubts": ["Some of these results are doubtful; see the notes after them."], "vertical_ionisation_energy_eV": {"ωB97M-V": 9.72, "PBE0-D3(BJ)": 9.44, "r²SCAN-D4": 8.86, "B2GP-PLYP-D3(BJ)": 8.36, "CCSD(T)": 8.97}, "Hartree–Fock_orbitals_[binding_eV,kinetic_eV,electrons]": [[12.8, 24.6, 5], [13.0, 24.5, 1], [13.0, 42.5, 1, "moved to the ionisation energy"], [14.2, 23.0, 7], [14.7, 26.4, 2], [15.1, 35.3, 4], [15.4, 41.5, 2], [15.7, 23.5, 2], [19.7, 125.9, 1], [30.0, 17.0, 6], [30.6, 14.6, 2], [59.4, 75.2, 2], [61.7, 75.7, 2], [63.6, 76.1, 2], [93.2, 41.6, 1], [95.8, 41.7, 1]], "BEB_cross_section_Å²": {"10 eV": 0.016, "12 eV": 0.138, "15 eV": 1.04, "20 eV": 4.64, "30 eV": 9.42, "50 eV": 13.5, "70 eV": 14.3, "100 eV": 14.0, "200 eV": 11.1, "500 eV": 6.53, "1000 eV": 3.96}, "its_peak": {"eV": 75, "Å²": 14.3}, "BEB_rate_coefficient_for_Maxwellian_electrons_m³_per_s": {"kT = 2 eV": {"value": 1.7e-16, "with_the_methods'_highest_and_lowest_ionisation_energies": [1.7e-16, 2.6e-16]}, "kT = 3 eV": {"value": 1.9e-15, "with_the_methods'_highest_and_lowest_ionisation_energies": [1.9e-15, 2.3e-15]}, "kT = 5 eV": {"value": 1.5e-14, "with_the_methods'_highest_and_lowest_ionisation_energies": [1.5e-14, 1.7e-14]}, "kT = 10 eV": {"value": 9.1e-14, "with_the_methods'_highest_and_lowest_ionisation_energies": [9.1e-14, 9.5e-14]}}, "on_G₀W₀'s_levels": {"G₀W₀_levels_[binding_eV,kinetic_eV,electrons,make-up]": [[9.9, 88.3, 1, "61% Cl 3p, 37% V 3d"], [11.9, 24.9, 6, "100% Cl 3p"], [13.1, 23.0, 6, "96% Cl 3p"], [13.2, 27.4, 1, "83% Cl 3p"], [13.5, 31.4, 2, "76% Cl 3p, 22% V 3d"], [13.7, 41.1, 4, "76% Cl 3p, 21% V 3d"], [13.7, 71.5, 1, "60% V 3d, 39% Cl 3p"], [13.9, 45.9, 2, "69% Cl 3p, 27% V 3d"], [14.3, 23.9, 2, "87% Cl 3p"], [25.3, 17.2, 6, "94% Cl 3s"], [25.8, 14.8, 2, "82% Cl 3s"], [51.1, 74.0, 2, "99% V 3p", "DFT's"], [52.7, 74.6, 4, "99% V 3p", "DFT's"], [79.8, 41.0, 2, "98% V 3s", "DFT's"]], "BEB_cross_section_Å²": {"10 eV": 0.00181, "12 eV": 0.0932, "15 eV": 1.99, "20 eV": 6.15, "30 eV": 11.5, "50 eV": 15.7, "70 eV": 16.6, "100 eV": 16.0, "200 eV": 12.6, "500 eV": 7.38, "1000 eV": 4.46}, "its_peak": {"eV": 72, "Å²": 16.6}, "BEB_rate_coefficient_for_Maxwellian_electrons_m³_per_s": {"kT = 2 eV": 2.6e-16, "kT = 3 eV": 2.7e-15, "kT = 5 eV": 2e-14, "kT = 10 eV": 1.1e-13}, "agreement": "Its first level, at 9.94 eV, is 2% above ωB97M-V's vertical ionisation energy. Its peak is 16% above that on Hartree–Fock's levels, and its rate at kT = 3 eV is 42% above theirs."}, "in_ωB97M-V": {"dipole_moment_D": 0.0, "mean_polarisability_Å³": 14.3}, "atoms_in_ωB97X-D3(BJ)_Å": "V 0.000 0.000 0.000; Cl -0.163 1.698 -1.255; Cl -1.077 0.292 1.800; Cl 2.017 -0.346 0.545; Cl -0.776 -1.645 -1.086", "notes_on_the_results": {"doubts": ["ωB97M-V is 0.75 eV from CCSD(T) for the vertical ionisation energy, so the main value is unsure.", "CCSD(T) is unsure, since its triples move it by 1.27 eV for the vertical ionisation energy."]}, "run_times": ["ωB97X-D3(BJ) relaxations of a neutral species, with its vibrations, and its single points in four functionals and with spin–orbit coupling, and its ions at that structure, its Hartree–Fock orbitals and its dipole in small fields, in PySCF (5 atoms): 1,239 s on 4 vCPUs (AMD EPYC).", "ωB97X-D3(BJ) single points of a neutral and its cation, with the neutral's Hartree–Fock orbitals and G0W0 levels, in PySCF (5 atoms): 122 s on 4 vCPUs (AMD EPYC)."]}